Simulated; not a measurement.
{"formula": "Ca2MnN2", "space_group": "C2/m", "property": "magnetic ordering temperature, exchange couplings and magnons", "method": {"name": "r²SCAN linear response, with a classical Monte Carlo", "program": "The DFT code and UppASD 6.0.2"}, "notes": ["The spins are turned slightly, with all the electrons free to relax, and the energy is mapped on E = −Σ J e·e over pairs of unit vectors, so a positive J favours parallel spins.", "The magnons are from linear spin-wave theory without anisotropy.", "The Curie–Weiss temperature is much rougher than an ordering temperature, and can have the wrong sign where couplings compete.", "A coupling's neighbours are the number of such pairs that an atom of its first site has, on average.", "With the same couplings, quantum spins S would have mean-field and Curie–Weiss temperatures (S + 1)/S times as large as these classical ones.", "The remaining notes are on the crystal's structure and ground state.", "r²SCAN can choose the wrong magnetic order, or give one to a crystal that really has none."], "caution": "Some of these results are doubtful; see the notes after them.", "values": {"neel_temperature_K": 111, "mean_field_temperature_K": 924, "curie_weiss_temperature_K": -946, "model_keeps_the_order": true, "magnon_bandwidth_meV": 99, "fastest_magnon_speed_km_per_s": 36, "slowest_magnon_speed_km_per_s": 25, "mean_spins_with_what_they_induce_μB": {"Mn": 2.31}, "chief_couplings": [{"pair": "Mn–Mn", "distance_Å": 2.5, "neighbours": 1, "spins": "opposed", "J_meV": -219.9}, {"pair": "Mn–Mn", "distance_Å": 4.96, "neighbours": 2, "spins": "parallel", "J_meV": -2.6}, {"pair": "Mn–Mn", "distance_Å": 4.99, "neighbours": 2, "spins": "parallel", "J_meV": 3.8}, {"pair": "Mn–Mn", "distance_Å": 5.98, "neighbours": 4, "spins": "opposed", "J_meV": -1.8}, {"pair": "Mn–Mn", "distance_Å": 6.66, "neighbours": 4, "spins": "opposed", "J_meV": -2.7}]}, "structure": {"cell": {"a": 10.866, "b": 4.992, "c": 6.555, "beta": 118.79}, "sites": [["Ca", "4i", 0.0263, 0, 0.2628], ["Ca", "4i", 0.3229, 0, 0.8875], ["Mn", "4i", 0.3697, 0, 0.3725], ["N", "4i", 0.1918, 0, 0.1323], ["N", "4i", 0.4871, 0, 0.7049]], "relaxed_in": "r²SCAN", "starting_structure": "a calculated one from the Materials Project"}, "ground_state": {"method": "r²SCAN", "program": "dft", "energy_above_hull_meV_per_atom": 25, "magnetic_order": "antiferromagnetic"}, "notes_on_the_results": {"notes": ["In this calculation it is an insulator, with a gap of 0.63 eV. That is judged on a k-mesh, between whose points so narrow a gap may close.", "All of one atom's couplings add up to: Mn +239 meV. In such a sum each counts as positive where it favours this order. The model fades them out between 7 and 14 Å, and each sum is of the faded ones, though the chief couplings are given whole. In the model, parallel spins lie 242 meV per spin above this order, with the structure held.", "In the model this order is stable against every small turn, so no spiral, canting or other order lies lower.", "The response is on a k-mesh of 105 points, with a smearing of 0.05 eV.", "For Cr, Mn, Fe and Ni, r²SCAN's couplings are usually too strong (judging by Alaei et al., arXiv:2504.15764). Classical spins order too low, which partly hides that in the temperature.", "The remaining notes are on the crystal's structure and ground state.", "Without a U, the gap in r²SCAN of a compound with moments on an open d shell can be several times too narrow."]}, "run_times": {"this_property": ["r²SCAN single point (20 atoms, 48 k-points, spin-polarised, light settings): 7 s on 16 vCPUs (AMD EPYC).", "r²SCAN single point with exchange couplings (20 atoms, 105 k-points, spin-polarised): 7.5 min on 16 vCPUs (Intel Xeon).", "UppASD, classical Heisenberg Monte Carlo temperature scan with the model's ground state and spin waves (4 spins and 310 couplings per cell, supercells of some thousands of spins): 3.5 min on 2 vCPUs (AMD EPYC).", "Together these used 2.1 vCPU-hours."]}}